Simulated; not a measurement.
{"formula": "Si", "space_group": "C2/m", "property": "dielectric response", "method": {"name": "r²SCAN perturbation theory, at 0 K", "program": "dft", "known_error": "In our tests against measurements, in r²SCAN, electronic permittivities of main-group and closed-shell compounds were typically 4% too high (65 crystals), and static ones under 20 were 4% off (85, mostly measured at room temperature)."}, "notes": ["In our tests on crystals that have gaps under 1.5 eV and no Pb or Bi, the electronic permittivity was up to 40% off.", "The indices and the reflectance, at normal incidence, hold well below the gap and above the vibrations, and the polarisability is by Clausius and Mossotti's relation. A single permittivity is a mean over directions, and the single index and the reflectance follow from the mean electronic permittivity. The principal indices are listed lowest first, and the birefringence is their spread.", "Tensors have x along a and y in the plane of a and b, and a Born tensor is that of the atom at its site's listed position, with a row for each direction of the field. An element's sites are numbered in the structure's order.", "The listed frequencies are harmonic, at Γ and transverse, with each degenerate set given once. Stability away from Γ wasn't calculated."], "caution": "Some of these results are doubtful; see the notes after them.", "values": {"static_permittivity": 12.0, "electronic_permittivity": 11.9, "ionic_permittivity": 0.09, "refractive_index": 3.46, "principal_refractive_indices": [3.379, 3.431, 3.556], "birefringence": 0.177, "reflectance_below_the_gap": 0.304, "electronic_polarisability_Å3_per_formula_unit": 3.93, "static_permittivity_tensor": [[12.0, 0, 0.6], [0, 11.8, 0], [0.6, 0, 12.3]], "electronic_permittivity_tensor": [[11.9, 0, 0.6], [0, 11.8, 0], [0.6, 0, 12.2]], "born_charges_e": [{"site": "Si1", "mean": 0.07, "tensor": [[0.28, 0, -0.4], [0, -0.01, 0], [-0.33, 0, -0.07]]}, {"site": "Si2", "mean": -0.28, "tensor": [[-0.33, 0, 0.09], [0, -0.07, 0], [0.15, 0, -0.45]]}, {"site": "Si3", "mean": 0.13, "tensor": [[0, 0, -0.19], [0, 0.07, 0], [-0.19, 0, 0.32]]}, {"site": "Si4", "mean": 0.09, "tensor": [[0.04, 0, 0.5], [0, 0.01, 0], [0.37, 0, 0.21]]}], "infrared_active_frequencies_cm-1": [102, 118, 139, 190, 345, 384, 410, 442, 500], "permittivity_that_each_adds": [0.0, 0.01, 0.0, 0.01, 0.02, 0.03, 0.01, 0.0, 0.0], "other_optical_frequencies_cm-1": [148, 202, 304, 348, 420, 468, 468, 488, 490, 509, 523, 542], "highest_polar_longitudinal_frequency_cm-1": 500}, "measured": ["Measured on Si (Fd-3m): electronic permittivity 11.9 (optical frequency).", "Measured on Si (Fd-3m): electronic permittivity 11.7 (from n squared).", "Measured on Si (Fd-3m): electronic permittivity 11.8 (square of refractive index, optical refractive index).", "Measured on Si (diamond cubic, Fd-3m): highest zone-centre phonon 520 cm⁻¹ (single crystal, micro-Raman).", "Measured on Si (Fd-3m): highest zone-centre phonon 520 cm⁻¹ (Raman scattering).", "Measured on Si (diamond, Fd-3m): highest zone-centre phonon 15.56 THz (Raman spectroscopy).", "Measured on Si (Fd-3m): refractive index 3.42 (infrared).", "Measured on Si (Fd-3m): refractive index 3.49 (median index).", "Measured on Si (Fd-3m): refractive index 3.5 (typical value).", "Measured on Si (Fd-3m): static permittivity 11.8 (298 K).", "Measured on Si (diamond, Fd-3m): static permittivity 11.7.", "Measured on Si (Fd-3m): static permittivity 11.8 (pure).", "Measured on Si (Fd-3m): zone-centre LO phonon 63.8 meV, or 515 cm⁻¹.", "Measured on Si (diamond, Fd-3m): zone-centre LO phonon 508 cm⁻¹ (290 K)."], "structure": {"cell": {"a": 13.846, "b": 3.847, "c": 6.338, "beta": 96.8}, "sites": [["Si", "4i", 0.0556, 0, 0.3743], ["Si", "4i", 0.2128, 0, 0.5575], ["Si", "4i", 0.273, 0, 0.9146], ["Si", "4i", 0.441, 0, 0.8465]], "relaxed_in": "r²SCAN", "starting_structure": "a calculated one from the Alexandria database"}, "ground_state": {"method": "r²SCAN", "program": "dft", "energy_above_hull_meV_per_atom": 82, "magnetic_order": "none"}, "notes_on_the_results": {"notes": ["The k-mesh may be coarse for the vibrations. It wasn't refined further, since a small error in their forces would change the static permittivity by under 4%.", "The least direct gap is only 0.73 eV in r²SCAN, whose gaps are usually too narrow, so the electronic permittivity and the figures that grow with it may be too large. In our tests r²SCAN's ε∞ was 7% above measurement in GaAs, but 29% in Cu₂O, whose band edge has d states.", "Of the 0.09 that the ions add to the mean permittivity, 0.03 comes from the vibration at 384 cm⁻¹ (kinetic energy 100% Si), 0.02 from that at 345 cm⁻¹ (100% Si) and 0.01 from that at 118 cm⁻¹ (100% Si). The polar vibrations' mean frequency, weighted by what each adds and taken over inverse squares, is 219 cm⁻¹. That leaves out those under 118 cm⁻¹, which together add under 0.01.", "The structure's symmetry forbids piezoelectricity.", "The remaining notes are on the crystal's structure and ground state.", "Another structure of this formula, a measured one (COD 4104917) in space group Fd-3m, lies 82 meV per atom below the crystal.", "In r²SCAN, a gap as narrow as this crystal's is often half the real one, or less."]}, "run_times": {"this_property": ["r²SCAN DFPT Γ-point phonons, permittivity and Born charges with their ground state (8 atoms, 240 k-points, further k-points of its own for the field's response): 51 s on 16 vCPUs (AMD EPYC)."]}}